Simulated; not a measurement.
{"formula": "NiRhPt2", "space_group": "I4/mmm", "property": "plasma frequency and Fermi velocity", "method": {"name": "r²SCAN", "program": "The DFT code and BoltzTraP2 26.3.1", "known_error": "In our tests on 28 metals, its plasma frequencies missed the measured ones by 13% in the median and were mostly too high, most of all in the magnets Fe and FeSn, at 1.7 and 2.6 times the measured."}, "notes": ["BoltzTraP2 interpolated the bands from 5517 irreducible k-points. The sums over the Fermi surface are at 300 K, without spin–orbit coupling. The plasma frequency is Drude's, unscreened. All electrons are taken to have one mean free path λ, which isn't calculated. Correlations that make electrons heavier are left out.", "These are the figures of the magnetic order that is given, and can change much with that order.", "The remaining notes are on the crystal's structure and ground state.", "The magnetic orders were compared without spin–orbit coupling, which is strong on Rh, and can change which is lowest.", "r²SCAN can give a metal moments that are too large, or that the real one lacks, and can choose the wrong order."], "values": {"plasma_frequency_eV": 5.5, "rms_fermi_velocity_1e5_m_per_s": 3.73, "resistivity_times_mean_free_path_1e-16_ohm_m2": 7.29, "lowest_plasma_frequency_eV": 4.56, "highest_plasma_frequency_eV": 5.91, "resistivity_times_mean_free_path_along_best_axis_1e-16_ohm_m2": 6.47, "resistivity_times_mean_free_path_along_worst_axis_1e-16_ohm_m2": 9.77, "spin_polarisation_of_current_percent": -7}, "structure": {"cell": {"a": 3.813, "c": 7.669}, "sites": [["Ni", "2a", 0, 0, 0], ["Rh", "2b", 0, 0, 0.5], ["Pt", "4d", 0, 0.5, 0.25]], "relaxed_in": "r²SCAN", "starting_structure": "a calculated one from the Alexandria database"}, "ground_state": {"method": "r²SCAN", "program": "dft", "energy_above_hull_meV_per_atom": 24, "magnetic_order": "ferromagnetic"}, "notes_on_the_results": {"notes": ["The plasma frequency is 5.91 eV in the ab plane and 4.56 along c, with a root mean square of 5.50.", "The resistivity times λ is 6.47 × 10⁻¹⁶ Ω m² in the ab plane and 9.77 along c, with a harmonic mean of 7.29.", "The mean plasma frequency is 3.76 eV for the majority spin and 4.01 eV for the minority spin, which add in squares. In these sums the two spins have 0.49 and 0.66 states per eV and atom, with root-mean-square velocities of 3.91 and 3.60 × 10⁵ m/s. With one relaxation time, the current's spin polarisation is 7%, in favour of the minority spin."]}, "run_times": {"this_property": ["r²SCAN single point with band energies, 17 runs (4 atoms, 3,888 k-points, spin-polarised): from 7 s to 25 s (both of those: bands at 320 k-points) on 16 vCPUs, summing to 4.7 min.", "BoltzTraP2, band interpolation and Boltzmann transport, 4 runs (4 atoms, 14 bands): from 22 s (163 irreducible k-points) to 49 s (2,041 irreducible k-points) on 4 vCPUs (Intel Xeon), summing to 2.1 min.", "BoltzTraP2, band interpolation and Boltzmann transport (4 atoms, 14 bands, 5,517 irreducible k-points): 2.5 min on 32 vCPUs (AMD EPYC).", "Together these used 2.7 vCPU-hours."]}}